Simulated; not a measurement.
{"formula": "Pd5AlTe", "space_group": "P4/mmm", "property": "electric field gradients and quadrupole couplings", "method": {"name": "r²SCAN", "program": "our DFT code", "known_error": "In our tests on 74 crystals, 83 quadrupole couplings of various elements lay typically 10% from the measured ones, and within 25% four times in five, though small ones can be far off."}, "notes": ["The gradients are for atoms at rest. Vzz is the tensor's principal value of largest size. A coupling is the size of eQVzz/h, for the isotope's tabulated quadrupole moment Q (Stone, IAEA, INDC(NDS)-0833, 2021). A site's number counts its element's sites in the structure's order.", "Spin–orbit coupling is left out, which can move the gradients at and beside Te. In our tests it moved some heavy elements' by next to nothing, and Bi's in Bi₂Se₃ by over half."], "caution": "Some of these results are doubtful; see the notes after them.", "structure": {"cell": {"a": 4.011, "c": 7.267}, "sites": [["Pd", "1a", 0, 0, 0], ["Pd", "4i", 0, 0.5, 0.2509], ["Al", "1c", 0.5, 0.5, 0], ["Te", "1b", 0, 0, 0.5]], "relaxed_in": "r²SCAN", "starting_structure": "a calculated one, made by putting other elements into a structure from the Materials Project or the Crystallography Open Database and relaxing it with the learned potential PET-OMat"}, "values": {"sites": {"Pd1": {"Vzz_1e21_V_per_m2": -1.06, "asymmetry": 0.0, "isotope": "105Pd", "quadrupole_coupling_size_MHz": 16.9, "highest_NQR_line_MHz": 5.06}, "Pd2": {"Vzz_1e21_V_per_m2": 3.84, "asymmetry": 0.23, "isotope": "105Pd", "quadrupole_coupling_size_MHz": 61.3, "highest_NQR_line_MHz": 18.2}, "Al": {"Vzz_1e21_V_per_m2": -0.49, "asymmetry": 0.0, "Vzz_axis": "along c", "isotope": "27Al", "quadrupole_coupling_size_MHz": 1.75, "highest_NQR_line_MHz": 0.524}, "Te": {"Vzz_1e21_V_per_m2": 5.45, "asymmetry": 0.0}}}, "ground_state": {"method": "r²SCAN", "program": "our DFT code", "energy_above_hull_meV_per_atom": 13, "magnetic_order": "none"}, "notes_on_the_results": {"notes": ["By Löwdin's projections, Al's p orbital along the axis of Vzz holds 0.73 electrons, and the two across it 0.68 each on average. These counts move charge from anions to cations, so they compare only between sites with like neighbours, and to about 0.03 electron. In our tests an imbalance of under 0.2 electron followed the gradient poorly.", "The gradient at Pd1 and Pd2 is what is left of large parts that cancel. In our repeats of gradients over 0.3 × 10²¹ V/m² that passed our other checks, our DFT code's and VASP's sizes differed by over a quarter at 3 of 36 sites of Pd and 12 of 55 of Pt.", "At Pd1, Pd2 and Te, a coarser mesh of k-points may change the gradient by up to a quarter, or by 0.04 × 10²¹ V/m² where it is small."]}, "run_times": {"this_property": ["Our DFT code, r²SCAN single point with electric field gradients (7 atoms, 3,200 k-points): 11 s on 16 vCPUs (AMD EPYC).", "Our DFT code, r²SCAN single point with electric field gradients (7 atoms, 1,452 k-points): 17 s on 4 vCPUs (AMD EPYC).", "Our DFT code, r²SCAN single point (7 atoms, 720 k-points): 16 s on 4 vCPUs (AMD EPYC).", "Together these used 5.1 vCPU-minutes."]}}